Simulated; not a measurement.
{"formula": "AgZnGaTe3", "space_group": "Cm", "property": "point defect", "of": {"defect": "Ag on Zn's site"}, "method": {"name": "r²SCAN+rVV10 supercell at one k-point, searched from several starting structures in PBEsol, corrected for its size, and set against HSE06's band edges", "program": "VASP 6.6.1, with our DFT code for the band edges and the permittivity, and pydefect 0.10.1 for the correction", "known_error": "This sort of defect wasn't checked systematically, but donors' levels deeper than 0.1 eV were 0.4 eV from measured ones on average, and anion vacancies' 0.6 eV; formation energies were 0.5 eV off for Schottky and Frenkel pairs, nearly all in halides, and a like calculation of neutral oxygen vacancies was 0.8 eV off."}, "notes": ["Only the nearest neighbours are listed, so longer bonds may be left out.", "The remaining notes are on the crystal's structure and ground state.", "r²SCAN+rVV10 puts Cu's and Ag's filled d levels too high, so such a compound's gap is typically 0.6 to 1.1 eV too narrow, and can close.", "With spin–orbit coupling a gap in r²SCAN+rVV10 is usually too narrow, so it needn't be nearer the real one than the gap without."], "caution": "Some of these results are doubtful; see the notes after them.", "structure": {"cell": {"a": 14.475, "b": 4.325, "c": 6.264, "beta": 115.54}, "sites": [["Ag", "2a", 0, 0, 0], ["Zn", "2a", 0.3327, 0, 0.3272], ["Ga", "2a", 0.6645, 0, 0.6748], ["Te", "2a", 0.1719, 0, 0.4286], ["Te", "2a", 0.4971, 0, 0.7254], ["Te", "2a", 0.8269, 0, 0.0819]], "relaxed_in": "r²SCAN+rVV10", "starting_structure": "a calculated one, made by putting other elements into a structure from the Materials Project or the Crystallography Open Database and relaxing it with the learned potential PET-OMat"}, "values": {"stable_charges": null, "transition_levels": null, "formation_energy_with_fermi_level_at_valence_band_top_eV": null, "formation_energy_with_fermi_level_in_mid_gap_eV": null}, "ground_state": {"method": "r²SCAN+rVV10", "program": "our DFT code", "energy_above_hull_meV_per_atom": 17, "magnetic_order": "none"}, "notes_on_the_results": {"notes": ["Charges from +1 to −3 were calculated, in a supercell of 48 atoms whose images lie 10.7 Å apart. There, at one mean-value k-point, away from Γ, VASP relaxed 15 defect structures with PBEsol, and then, with r²SCAN+rVV10, the best at each charge that the defect held. A relaxation stops, often at its first step in the second functional, once it is predicted to gain under 4 meV more in the first or 8 meV in the second, and that gain is counted. One that runs out of steps may have up to 50 meV left. The size correction (after Kumagai and Oba) uses a static permittivity of 10.5 to 11.2 by axis, from our DFT code's perturbation theory with r²SCAN. That functional gives this crystal a direct gap of only 0.53 eV, so the permittivity is a rough one, from a coarse k-mesh that avoids the points of high symmetry.", "The band edges are HSE06's, by our DFT code, 1.0 eV apart. Aligned by the mean electrostatic potential, HSE06's valence-band top lies 0.27 eV below r²SCAN+rVV10's, and its conduction-band bottom 0.22 eV above r²SCAN+rVV10's, whose gap is 0.49 eV with the supercell's settings. These values leave out spin–orbit coupling, which narrows the ground state's gap by 0.11 eV. Unless it is said below, a deep level stays put while those edges move, so its depth changes by that edge's shift.", "The defect's levels aren't settled, since at a charge of −3 the whole cell rearranged. Started from the same rearrangement, the perfect supercell gains nothing that matters in PBEsol, so the rearrangement is the defect's own, and reaches too far for this cell.", "The study goes on without counting those runs of the defect, so none of the numbers below is settled. That leaves no calculated state at a charge of −3, though one there may be stable. It may lie far lower, so any formation energy below may be far too high, and any charge beyond those that were calculated is a guess. As the Fermi level rises through the gap, the defect's charge goes from 0 to −1. (0/−1) lies 0.06 eV above the valence-band top and 0.91 eV below the conduction-band bottom.", "At a charge of −1, it has 4 Te at 2.73 Å, where Zn had 4 Te at 2.60 to 2.66 Å. At a charge of 0, with one unpaired electron and 36% of the atoms' spin on three Te, it has 4 Te at 2.69 to 2.72 Å, where Zn had 4 Te at 2.60 to 2.66 Å.", "Formation energy, not settled: −0.06 eV with the Fermi level in mid-gap (0.36 eV at the valence-band top and −0.55 eV at the conduction-band bottom), under the conditions of growth that favour the defect most, with chemical potentials, counted from the elements at 0 K, of −0.12 eV for Ag and −1.07 eV for Zn, in equilibrium with elemental Te, solid ZnTe from the Materials Project and solid Ag₂Te from the Materials Project. Under the conditions that favour it least, it costs 0.23 eV more. Where the energy is below zero, the defect would form until it had moved the Fermi level. These energies put the crystal 17 meV per atom above its competing phases of other formulas, which is within the functional's error, so it is taken as level with them, which narrows the chemical potentials' range or fixes them.", "At a charge of −3 at least one starting structure didn't settle, or rearranged the whole cell, and is left out. Where Ag has a partly filled d or f shell, its levels are less sure, since r²SCAN misplaces such a shell. (0/−1) lies inside r²SCAN+rVV10's own valence band, and is in the gap only if it really stays put while that edge moves to HSE06's.", "These further numbers aren't settled. A state at a charge of −3 isn't counted, since the whole cell rearranged. If it is counted, then by r²SCAN+rVV10's own states, at +1, 0, −1 and −3, the uncounted state at a charge of −3 misses being stable by 0.63 eV."]}, "run_times": {"this_property": ["Our DFT code, r²SCAN single point, 2 runs (6 atoms): 7 s (48 k-points) and 25 s (192 k-points) on 4 vCPUs (Intel Xeon).", "Our DFT code, r²SCAN single point with band energies, 3 runs (6 atoms, 135 k-points): from 12 s (bands at 4 k-points) to 43 s (bands at 204 k-points) on 4 vCPUs (Intel Xeon 6975P-C), summing to 71 s.", "Our DFT code, HSE06 single point with band energies (6 atoms, 100 k-points, bands at 3 k-points): 87 s on 16 vCPUs (AMD EPYC).", "Our DFT code, HSE06 single point (6 atoms, 100 k-points): 37 s on 16 vCPUs (AMD EPYC 9R45).", "Our DFT code, r²SCAN DFPT permittivity and Born charges with their ground state (6 atoms, 48 k-points): 2.8 min on 4 vCPUs (AMD EPYC 9R45).", "Our DFT code, r²SCAN DFPT Γ-point phonons with their ground state (6 atoms, 48 k-points): 9.1 min on 4 vCPUs (AMD EPYC 9R45).", "pydefect, finite-size charge corrections, 21 runs: 1 to 5 s each on 4 vCPUs, summing to 45 s.", "Its runs, timed or not, include those on the perfect crystal, and any on an element, but not those behind its hull of competing phases."]}}